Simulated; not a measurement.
{"formula": "BaCrTeO6", "space_group": "C2", "property": "electric field gradients and quadrupole couplings", "method": {"name": "r²SCAN", "program": "dft", "known_error": "In our tests on 74 crystals, none a known magnet or with a U, 83 quadrupole couplings lay typically 10% from the measured ones, but small ones can be far off, and in four salts with nearly degenerate d orbitals Fe's Mössbauer splittings were mostly 1.6 to 3 times too large."}, "notes": ["The gradients are for atoms at rest. Vzz is the tensor's principal value of largest size. A coupling is the size of eQVzz/h, for the isotope's tabulated quadrupole moment Q (Stone, IAEA, INDC(NDS)-0833, 2021). A site's number counts its element's sites in the structure's order.", "Spin–orbit coupling is left out, which can move the gradients at and beside Te. In our tests it moved some heavy elements' by next to nothing, and Bi's in Bi₂Se₃ by over half.", "The gradients are those of the magnetic state, whose order, uneven filling of the orbitals or slight distortion can give a site a gradient or an asymmetry that the structure's symmetry forbids. Where it makes a site's atoms differ, the largest is given. An NQR line leaves out the hyperfine field of that order, which would split it.", "The remaining notes are on the crystal's structure and ground state.", "r²SCAN can choose the wrong magnetic order, or give one to a crystal that really has none."], "caution": "The crystal's structure or ground state is in some doubt; see the notes after the results.", "structure": {"cell": {"a": 5.215, "b": 8.814, "c": 5.781, "beta": 91.28}, "sites": [["Ba", "2a", 0, 0, 0], ["Cr", "2b", 0, 0.6728, 0.5], ["Te", "2b", 0, 0.3308, 0.5], ["O", "4c", 0.1094, 0.4986, 0.6883], ["O", "4c", 0.1949, 0.1919, 0.6893], ["O", "4c", 0.1955, 0.7982, 0.6893]], "relaxed_in": "r²SCAN", "starting_structure": "a calculated one from the Alexandria database"}, "values": {"sites": {"Ba": {"Vzz_1e21_V_per_m2": -11.2, "asymmetry": 0.21, "isotope": "137Ba", "quadrupole_coupling_size_MHz": 64.1, "highest_NQR_line_MHz": 32.3}, "Cr": {"Vzz_1e21_V_per_m2": -7.78, "asymmetry": 0.05, "isotope": "53Cr", "quadrupole_coupling_size_MHz": 28.2, "highest_NQR_line_MHz": 14.1}, "Te": {"Vzz_1e21_V_per_m2": 10.1, "asymmetry": 0.1}, "O1": {"Vzz_1e21_V_per_m2": 9.4, "asymmetry": 0.63, "isotope": "17O", "quadrupole_coupling_size_MHz": 5.82, "highest_NQR_line_MHz": 1.64}, "O2": {"Vzz_1e21_V_per_m2": 9.72, "asymmetry": 0.58, "isotope": "17O", "quadrupole_coupling_size_MHz": 6.01, "highest_NQR_line_MHz": 1.71}, "O3": {"Vzz_1e21_V_per_m2": 6.81, "asymmetry": 0.42, "Vzz_axis": "at 58° to its shortest bond (to Cr)", "isotope": "17O", "quadrupole_coupling_size_MHz": 4.22, "highest_NQR_line_MHz": 1.22}}}, "ground_state": {"method": "r²SCAN", "program": "dft", "energy_above_hull_meV_per_atom": 30, "magnetic_order": "antiferromagnetic"}, "notes_on_the_results": {"notes": ["By Löwdin's projections, O1's p orbital along the axis of Vzz holds 1.51 electrons, and the two across it 1.75 each on average; O2's p orbital along the axis of Vzz holds 1.50 electrons, and the two across it 1.76 each on average; O3's p orbital along the axis of Vzz holds 1.53 electrons, and the two across it 1.70 each on average. These counts move charge from anions to cations, so they compare only between sites with like neighbours, and to about 0.03 electron. In our tests such counts followed large changes of a gradient, but not always those of about 10%.", "The remaining notes are on the crystal's structure and ground state.", "Without a U, the gap in r²SCAN of a compound with moments on an open d shell can be several times too narrow."]}, "run_times": {"this_property": ["r²SCAN single point with electric field gradients (18 atoms, 150 k-points, spin-polarised): 38 s on 16 vCPUs (AMD EPYC).", "r²SCAN single point (18 atoms, 150 k-points, spin-polarised): 53 s on 16 vCPUs (AMD EPYC).", "Together these used 24 vCPU-minutes."]}}